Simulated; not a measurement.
{"material": "amorphous SiO₂/largely crystalline HfO₂ with an oxide layer of 50% Dy and 50% Ta", "family": "dipole layers between amorphous silica and largely crystalline hafnia", "design": {"dopant": "Ta", "codopant": "Dy", "share": 50}, "added_cations_1e14_per_cm2": {"Dy": 3.63, "Ta": 3.63}, "method": "Learned potentials made this structure. NEP89 quenched the two films, and PET-MAD relaxed them, and then, with every mass set to 25 u, melted the middle of the stack at 5000 K, held it at 3200 K for 4.5 ps, cooled it to 1400 K in 9 ps and then to 100 K, and relaxed it. r²SCAN in our DFT code at 500 eV (PAW, Γ point, dipole correction) then relaxed it for up to 12 steps, towards 0.12 eV/Å. Atoms tagged 0 stayed where the potentials put them, and those tagged 2 moved as one body. The undoped stacks' and crystalline oxides' values were calculated beforehand in our DFT code, with the same PAW files. A threshold shift is the vacuum step of a blank, which is the same stack with a layer of HfO₂, less this stack's. The learned potential is poor for open 4f shells, so it melted Y in place of Dy, and only the DFT relaxation tells the two apart. There Dy is trivalent, with its 4f electrons held in the core, so their levels are left out of the gap.", "check_against_measurements": "This method missed its check: for six elements, differences between mean shifts were 0.32 V off, where 0.25 was allowed and predicting no change gives 0.44. That supports a large change's direction, and not its size. The other quantities are unchecked. Measured with Dy alone, in other stacks: about −0.25 V from a 1 nm cap, of which an unknown share reached the interface (Van Elshocht et al., Journal of Vacuum Science and Technology B 27, 209, 2009).", "limits": "There is no silicon channel, gate metal or fixed charge, and the layer was put at the interface by hand. The potentials have no explicit long-range electrostatics. PET-MAD's energies favour large dipoles more than r²SCAN's do, so it probably exaggerates differences between layers. The slab's free faces can set its gap. The melt's height is fixed by an assumed volume for each oxide, which the added thickness mostly repeats.", "note": "This is one small glass. Its step scatters from glass to glass by 0.6 to 1.2 V, depending on the layer, so only the mean of many is a prediction. A state's shares are as our DFT code divides it among the atoms, and another division would give other shares.", "caution": "Some of these results are doubtful; see the notes after them.", "zero_of_the_shifts": "The blank only adds HfO₂ to HfO₂, which should shift nothing, yet its vacuum step lies 0.26 ± 0.05 V from that of the stack with no layer, for an unknown cause. So the zero of these shifts is unsure by about that much, and those from the blank were mostly more negative than the measured ones. This layer's mean shift is negative from the blank and positive from the stack with no layer, so the calculation doesn't show which way it moves a threshold.", "threshold_shift_of_all_cells_V": {"mean": -0.116, "standard_error": 0.074, "cells": 128, "mean_from_the_stack_with_no_layer": 0.149}, "r2SCAN": {"vacuum_step_hafnia_less_silica_eV": -1.774, "slab_gap_eV": 3.862, "highest_filled_state_shares": {"O": 0.94, "Si": 0.03, "Hf": 0.0, "Dy": 0.03, "Ta": 0.0}, "lowest_empty_state_shares": {"O": 0.34, "Si": 0.01, "Hf": 0.06, "Dy": 0.02, "Ta": 0.57}, "threshold_shift_V": -0.003, "largest_force_left_eV_per_angstrom": 0.075, "dopants": {"Dy": {"effective_coordination_number": 4.68, "oxygen_bond_angstrom": 2.226, "share_of_its_oxygens_on_Si": 0.44, "share_of_its_oxygens_on_Hf": 0.44}, "Ta": {"effective_coordination_number": 4.79, "oxygen_bond_angstrom": 1.926, "share_of_its_oxygens_on_Si": 0.28, "share_of_its_oxygens_on_Hf": 0.5}}, "Si_O_Si_bridges": 42, "oxygens_on_one_Si": 12, "O_O_bonds": 0}, "structure_from_the_learned_potentials": {"cell_angstrom": [10.5, 10.5, 30.0], "elements": "O O Si O Si Si Si O O O O Si O O O O O O O Si O Si O Si O Si Si O O Si O Si O O O O O Si O O Si O Si Si O O Si O O O O Si Si O O O Si O Si O O O O O O O O Si O Si Si O O O O O Hf O O Hf Hf Hf O O Hf O O O O O Hf O O Hf Hf Hf Hf O O O O O Hf O Hf O O O Hf O O O O O O O Hf Hf Hf Hf Hf O Hf Hf O O O O O O Hf O O Hf O O O Hf O O Hf O O O Dy O Ta Ta Dy O O Ta O O O O O O O Ta O O Dy O Dy O O O", "tags": "101011100100100101101010100100100100001110111010000001001110011101100010112121111111211222211212121111211221211222221111112121111111211112211111111111111111111111111111", "positions_angstrom": [[3.76, 1.313, 10.07], [4.858, 1.587, 7.728], [4.858, 6.719, 9.666], [4.294, 5.002, 6.807], [6.959, 2.649, 12.231], [2.499, 0.914, 11.016], [6.682, 9.444, 14.515], [9.667, 4.363, 6.211], [8.791, 8.791, 8.354], [9.636, 9.867, 12.144], [9.619, 6.216, 7.874], [8.195, 3.984, 6.832], [3.928, 5.755, 10.658], [8.882, 0.385, 5.26], [7.023, 5.058, 6.476], [9.881, 3.17, 10.49], [2.601, 3.229, 5.995], [1.587, 10.352, 10.266], [7.991, 1.404, 12.14], [2.325, 1.642, 6.096], [5.53, 4.799, 15.31], [7.65, 1.052, 6.106], [2.799, 6.879, 15.431], [9.894, 7.629, 8.611], [5.452, 10.288, 15.068], [5.708, 5.776, 7.064], [1.197, 8.036, 6.335], [1.431, 4.899, 10.927], [0.794, 8.129, 7.932], [0.125, 5.529, 6.781], [5.606, 7.726, 10.682], [8.999, 10.402, 8.36], [2.305, 1.253, 7.699], [2.37, 7.154, 12.253], [0.942, 1.291, 5.353], [7.701, 0.554, 7.658], [5.988, 5.991, 8.651], [3.509, 1.893, 8.606], [7.301, 9.719, 10.802], [7.925, 7.382, 11.908], [2.653, 5.66, 11.686], [0.524, 9.231, 5.482], [6.745, 8.438, 11.591], [1.448, 3.966, 14.065], [7.158, 3.392, 10.776], [8.339, 3.732, 8.429], [0.682, 3.499, 11.361], [3.242, 3.494, 8.615], [4.696, 9.592, 7.172], [5.389, 7.23, 6.402], [7.774, 2.646, 6.053], [4.857, 0.524, 6.47], [4.173, 8.086, 7.079], [8.828, 5.416, 10.612], [3.883, 7.493, 8.573], [3.593, 0.827, 5.487], [8.507, 3.93, 10.038], [6.22, 9.002, 13.011], [9.311, 6.706, 11.455], [1.544, 5.079, 7.441], [6.196, 0.616, 5.572], [7.581, 3.784, 13.311], [2.602, 4.896, 13.237], [10.123, 7.563, 10.247], [0.556, 6.672, 5.714], [9.176, 0.559, 9.816], [1.763, 2.342, 11.264], [10.387, 0.167, 5.84], [2.803, 8.039, 6.219], [2.924, 4.26, 7.21], [8.566, 0.155, 11.276], [10.269, 0.291, 7.45], [4.585, 4.549, 19.839], [3.077, 0.999, 20.027], [6.068, 4.468, 22.916], [8.078, 10.37, 14.781], [1.793, 6.215, 23.893], [5.098, 6.413, 21.24], [0.556, 0.819, 20.739], [1.529, 6.298, 20.045], [8.964, 8.663, 16.088], [1.135, 1.326, 16.252], [1.618, 2.056, 18.023], [8.433, 8.004, 21.86], [9.478, 0.966, 23.671], [1.976, 9.84, 18.194], [5.533, 2.246, 12.829], [6.066, 0.968, 22.924], [8.264, 2.716, 24.018], [3.122, 7.966, 23.855], [6.956, 6.221, 22.298], [10.056, 2.904, 20.04], [9.822, 9.606, 19.389], [1.793, 9.712, 23.897], [4.009, 8.006, 21.987], [6.956, 2.717, 22.299], [1.517, 2.5, 20.061], [8.262, 6.21, 24.014], [7.543, 6.029, 20.367], [2.946, 7.854, 19.894], [0.494, 7.933, 20.702], [10.009, 5.9, 19.969], [9.48, 4.467, 23.658], [4.563, 9.447, 17.815], [5.621, 3.013, 19.137], [3.118, 0.964, 23.844], [0.041, 2.708, 22.955], [8.684, 1.616, 18.105], [6.956, 9.718, 22.302], [8.489, 4.356, 21.916], [2.631, 6.251, 21.997], [8.261, 9.712, 24.024], [0.04, 6.214, 22.958], [0.04, 9.712, 22.966], [6.065, 7.968, 22.925], [0.753, 4.461, 24.731], [3.885, 4.434, 21.832], [4.047, 0.921, 21.994], [6.393, 9.728, 18.586], [8.662, 4.332, 19.71], [3.606, 0.793, 17.983], [7.781, 9.937, 17.242], [9.478, 7.966, 23.667], [9.041, 7.729, 19.875], [3.12, 4.468, 23.843], [2.974, 0.602, 16.022], [8.479, 1.039, 21.967], [2.558, 9.682, 21.984], [7.439, 10.09, 20.303], [5.514, 1.046, 18.808], [5.749, 6.134, 19.19], [5.014, 9.692, 21.379], [0.752, 0.966, 24.74], [9.099, 0.948, 19.998], [2.202, 2.754, 14.838], [4.437, 6.33, 17.689], [1.4, 6.25, 17.906], [1.792, 2.713, 23.891], [0.752, 7.961, 24.738], [6.832, 7.842, 18.965], [1.414, 9.617, 20.096], [0.941, 4.987, 15.268], [1.442, 8.874, 13.993], [2.622, 2.654, 22.011], [3.002, 8.011, 17.397], [2.124, 4.403, 20.334], [8.56, 1.192, 16.286], [10.239, 5.781, 16.814], [3.687, 4.791, 16.398], [7.169, 2.5, 15.902], [9.937, 2.292, 15.634], [1.423, 7.105, 14.141], [8.587, 5.311, 15.689], [4.223, 2.899, 17.593], [7.259, 8.098, 15.26], [2.905, 0.291, 12.453], [10.357, 6.742, 12.689], [5.034, 2.63, 21.297], [10.215, 10.356, 16.319], [7.244, 4.189, 15.092], [7.406, 2.675, 20.248], [9.27, 7.3, 17.685], [4.113, 1.093, 14.031], [0.322, 3.618, 12.969], [1.018, 9.023, 11.744], [10.417, 7.361, 15.44], [9.656, 4.44, 17.878], [6.825, 4.524, 18.444]]}, "structure_after_r2SCAN": {"cell_angstrom": [10.5, 10.5, 30.0], "elements": "O O Si O Si Si Si O O O O Si O O O O O O O Si O Si O Si O Si Si O O Si O Si O O O O O Si O O Si O Si Si O O Si O O O O Si Si O O O Si O Si O O O O O O O O Si O Si Si O O O O O Hf O O Hf Hf Hf O O Hf O O O O O Hf O O Hf Hf Hf Hf O O O O O Hf O Hf O O O Hf O O O O O O O Hf Hf Hf Hf Hf O Hf Hf O O O O O O Hf O O Hf O O O Hf O O Hf O O O Dy O Ta Ta Dy O O Ta O O O O O O O Ta O O Dy O Dy O O O", "tags": "101011100100100101101010100100100100001110111010000001001110011101100010112121111111211222211212121111211221211222221111112121111111211112211111111111111111111111111111", "positions_angstrom": [[3.756, 1.248, 10.043], [4.858, 1.587, 7.728], [4.829, 6.661, 9.629], [4.294, 5.002, 6.807], [6.894, 2.48, 12.127], [2.456, 0.741, 10.867], [6.574, 9.227, 14.422], [9.667, 4.363, 6.211], [8.791, 8.791, 8.354], [9.682, 9.771, 12.115], [9.619, 6.216, 7.874], [8.195, 3.984, 6.832], [3.917, 5.619, 10.541], [8.882, 0.385, 5.26], [7.023, 5.058, 6.476], [9.797, 3.044, 10.393], [2.601, 3.229, 5.995], [1.615, 10.156, 10.075], [7.991, 1.293, 12.129], [2.325, 1.642, 6.096], [5.41, 4.549, 15.106], [7.65, 1.052, 6.106], [2.788, 6.574, 15.181], [9.894, 7.629, 8.611], [5.412, 10.114, 15.048], [5.708, 5.776, 7.064], [1.197, 8.036, 6.335], [1.399, 4.705, 10.742], [0.794, 8.129, 7.932], [0.125, 5.529, 6.781], [5.554, 7.642, 10.668], [8.999, 10.402, 8.36], [2.305, 1.253, 7.699], [2.284, 6.954, 12.057], [0.942, 1.291, 5.353], [7.701, 0.554, 7.658], [5.988, 5.991, 8.651], [3.509, 1.893, 8.606], [7.311, 9.618, 10.81], [7.891, 7.315, 11.916], [2.613, 5.466, 11.509], [0.524, 9.231, 5.482], [6.698, 8.342, 11.553], [1.431, 3.741, 13.851], [7.08, 3.213, 10.672], [8.339, 3.732, 8.429], [0.628, 3.328, 11.204], [3.242, 3.494, 8.615], [4.696, 9.592, 7.172], [5.389, 7.23, 6.402], [7.774, 2.646, 6.053], [4.857, 0.524, 6.47], [4.173, 8.086, 7.079], [8.717, 5.301, 10.634], [3.883, 7.493, 8.573], [3.593, 0.827, 5.487], [8.432, 3.831, 10.021], [6.038, 8.872, 12.928], [9.243, 6.592, 11.425], [1.544, 5.079, 7.441], [6.196, 0.616, 5.572], [7.465, 3.653, 13.173], [2.58, 4.663, 13.026], [10.071, 7.47, 10.242], [0.556, 6.672, 5.714], [9.18, 0.499, 9.832], [1.652, 2.127, 11.111], [10.387, 0.167, 5.84], [2.803, 8.039, 6.219], [2.924, 4.26, 7.21], [8.581, 0.049, 11.276], [10.269, 0.291, 7.45], [4.58, 4.186, 19.519], [2.957, 0.645, 19.697], [5.939, 4.112, 22.56], [7.993, 10.107, 14.546], [1.664, 5.858, 23.536], [4.994, 6.098, 20.851], [0.44, 0.477, 20.41], [1.413, 5.941, 19.749], [8.912, 8.394, 15.861], [1.049, 1.028, 15.93], [1.52, 1.724, 17.706], [8.289, 7.65, 21.516], [9.349, 0.61, 23.314], [1.848, 9.508, 17.881], [5.466, 2.032, 12.676], [5.938, 0.612, 22.567], [8.135, 2.36, 23.661], [2.994, 7.61, 23.498], [6.827, 5.864, 21.941], [9.962, 2.568, 19.744], [9.712, 9.256, 19.08], [1.664, 9.356, 23.54], [3.881, 7.652, 21.627], [6.828, 2.361, 21.942], [1.408, 2.155, 19.732], [8.133, 5.854, 23.657], [7.449, 5.656, 20.013], [2.802, 7.524, 19.585], [0.363, 7.578, 20.396], [9.911, 5.528, 19.656], [9.351, 4.11, 23.301], [4.441, 9.088, 17.539], [5.546, 2.672, 18.732], [2.99, 0.608, 23.487], [-0.087, 2.352, 22.598], [8.619, 1.376, 17.808], [6.828, 9.362, 21.945], [8.366, 4.0, 21.566], [2.517, 5.884, 21.655], [8.133, 9.356, 23.667], [-0.088, 5.858, 22.601], [-0.088, 9.356, 22.61], [5.937, 7.612, 22.568], [0.624, 4.105, 24.374], [3.773, 4.049, 21.47], [3.928, 0.561, 21.645], [6.29, 9.391, 18.242], [8.575, 3.962, 19.346], [3.506, 0.435, 17.675], [7.761, 9.682, 17.008], [9.35, 7.61, 23.31], [8.942, 7.366, 19.55], [2.992, 4.112, 23.486], [2.87, 0.286, 15.72], [8.352, 0.693, 21.617], [2.431, 9.33, 21.642], [7.311, 9.759, 19.965], [5.411, 0.697, 18.488], [5.683, 5.79, 18.825], [4.888, 9.335, 21.021], [0.624, 0.61, 24.383], [8.993, 0.602, 19.666], [2.196, 2.522, 14.599], [4.293, 5.98, 17.428], [1.318, 5.934, 17.641], [1.663, 2.357, 23.534], [0.623, 7.604, 24.382], [6.735, 7.512, 18.636], [1.282, 9.266, 19.776], [0.928, 4.721, 15.077], [1.487, 8.682, 13.857], [2.491, 2.302, 21.664], [2.883, 7.668, 17.143], [2.085, 4.048, 19.953], [8.491, 0.945, 15.993], [10.162, 5.48, 16.543], [3.53, 4.476, 16.104], [7.095, 2.252, 15.66], [9.873, 2.027, 15.328], [1.396, 6.914, 13.948], [8.522, 5.151, 15.443], [4.117, 2.558, 17.252], [7.151, 7.855, 15.106], [2.803, 0.082, 12.307], [10.306, 6.53, 12.63], [4.903, 2.262, 20.959], [10.136, 10.083, 16.023], [7.139, 3.994, 14.955], [7.288, 2.339, 19.902], [9.18, 6.99, 17.423], [4.08, 0.843, 13.864], [0.263, 3.445, 12.802], [1.036, 8.901, 11.626], [10.436, 7.144, 15.271], [9.619, 4.08, 17.551], [6.757, 4.184, 18.014]]}, "notes_on_the_results": {"known_limit": "Where our DFT code holds a lanthanide's 4f shell in the core, it uses pslibrary's PAW files with an added f projector. That projector was set by agreement with VASP, so a repeat in VASP isn't wholly independent. "}, "run_times": ["melt and quench of 2 cells with the learned potential PET-MAD, 64 runs (168 atoms): 2,017 to 6,355 s each on 4 vCPUs (AMD EPYC, Intel Xeon).", "r²SCAN relaxation in our DFT code, 128 runs (168 atoms): 111 to 1,017 s each on 16 vCPUs (AMD EPYC, Intel Xeon).", "HSE06 single point in our DFT code, 4 runs (168 atoms): 610 to 1,222 s each on 16 vCPUs (AMD EPYC, Intel Xeon)."]}